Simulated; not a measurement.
{"formula": "PdAu8Zn2", "space_group": "C2/m", "property": "Bader charges", "method": {"name": "r²SCAN, with Bader's analysis of the density", "program": "our DFT code", "known_error": "In our tests on over 100 crystals, our DFT code's and VASP's mean charges of an element differed by 0.01 e in the median, and by about 0.3 e at most, in perchlorates, where our DFT code's match a calculation with all the electrons."}, "notes": ["Sites are numbered by element in the order of the structure's list, and are given only where an element's atoms differ by 0.05 e or more.", "A Bader charge is not an oxidation state: in a salt it's usually smaller, and in an alloy it also counts how the atoms share the space.", "Our own script averages the atoms' charges, and gives any maximum of the density on a bond between two like atoms of a non-metal or metalloid to those atoms.", "Electrons between the atoms, as in an electride, count as an atom's unless the density has a maximum there.", "The values leave out spin–orbit coupling."], "values": {"mean_charges_e": {"Pd": 0.06, "Au": -0.18, "Zn": 0.7}, "charges_of_unlike_sites_e": {"Au1": -0.22, "Au2": -0.18, "Au3": -0.22, "Au4": -0.1}, "mean_basin_volumes_Å3": {"Pd": 15.6, "Au": 18.1, "Zn": 11.2}}, "structure": {"cell": {"a": 14.418, "b": 4.071, "c": 6.545, "beta": 107.85}, "sites": [["Pd", "2a", 0, 0, 0], ["Au", "4i", 0.1012, 0, 0.4613], ["Au", "4i", 0.1794, 0, 0.9176], ["Au", "4i", 0.3545, 0, 0.7935], ["Au", "4i", 0.4563, 0, 0.27], ["Zn", "4i", 0.2768, 0, 0.3479]], "relaxed_in": "r²SCAN", "starting_structure": "a calculated one from the Alexandria database"}, "ground_state": {"method": "r²SCAN", "program": "our DFT code", "energy_above_hull_meV_per_atom": 36, "magnetic_order": "none"}, "run_times": {"this_property": ["Our DFT code, r²SCAN single point with Bader charges (11 atoms, 540 k-points): 31 s on 16 vCPUs (Intel Xeon)."]}}